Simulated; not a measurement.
{"formula": "YPd", "space_group": "Cmcm", "property": "surface energy and work function", "of": {"face": "(0 0 1)", "termination": "YPd, with YPd at 2.28 Å beneath it as cut"}, "method": {"name": "r²SCAN on a slab", "program": "dft", "known_error": "In our r²SCAN tests, work functions were 0.2 eV too low on average and up to 0.7 (37 faces of 16 crystals), and five elements' mean surface energies within 21% of measurement; compounds' are untested."}, "notes": ["The surface stress is rough: in our test on one face of a metal, it went from 0.8 to 1.9 N/m with the mesh and the thickness.", "The cut breaks 20.5 Y–Pd (3.00 Å), 5.1 Pd–Pd (2.90 Å) and 5.1 Y–Y (3.67 Å) bonds per nm², for the two new faces together.", "The slab is bare and stoichiometric. A learned potential (PET-OMat) chose its cut and starting positions, from which r²SCAN relaxed it. A reconstruction may have been missed, and no other thickness was tried."], "values": {"surface_energy_J_per_m2": 1.31, "work_function_eV": 3.39, "tensile_surface_stress_averaged_over_directions_N_per_m": 0.5, "outer_atoms_move_out_from_slab_middle_A": {"Y": -0.12, "Pd": -0.13}}, "structure": {"cell": {"a": 3.726, "b": 10.484, "c": 4.568}, "sites": [["Y", "4c", 0, 0.1371, 0.25], ["Pd", "4c", 0, 0.4146, 0.25]], "relaxed_in": "r²SCAN", "starting_structure": "a calculated one from the Materials Project", "slab": {"atoms": 12, "thickness_A": 13.7, "surface_cell": {"a": 3.73, "b": 5.56, "gamma": 109.6}}}, "ground_state": {"method": "r²SCAN", "program": "dft", "energy_above_hull_meV_per_atom": 0, "magnetic_order": "none"}, "run_times": {"this_property": ["The learned potential PET-OMat, first guess at the structure, which DFT may not use (4 atoms): 8 s on 4 vCPUs (Intel Xeon).", "The learned potential PET-OMat, screening and relaxations of candidate slabs, 3 runs (at most 112 atoms): from 20 s (1 face) to 63 s (13 faces) on 16 vCPUs (Intel Xeon), summing to 1.8 min.", "r²SCAN relaxation in a fixed cell, 4 runs (cell with vacuum): from 15 s (12 atoms, 80 k-points, 4 steps) to 30 s (20 atoms, 56 k-points, 5 steps) on 16 vCPUs (AMD EPYC), summing to 90 s.", "r²SCAN single point, 4 runs (cell with vacuum): from 19 s (12 atoms, 180 k-points) to 35 s (20 atoms, 120 k-points) on 16 vCPUs (AMD EPYC), summing to 1.8 min.", "r²SCAN single point, 3 runs (4 atoms): from 26 s (15×15×15 k-mesh) to 37 s (2,340 k-points) on 4 vCPUs (AMD EPYC), summing to 96 s.", "Together these used 88 vCPU-minutes.", "These runs were for 4 cuts of its faces together."]}}